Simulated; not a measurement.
{"formula": "Na2PtBr6", "space_group": "R-3", "property": "Bader charges", "method": {"name": "r²SCAN+rVV10, with Bader's analysis of the density", "program": "our DFT code", "known_error": "In our tests on over 100 crystals, our DFT code's and VASP's mean charges of an element differed by 0.01 e in the median, and by about 0.3 e at most, in perchlorates, where our DFT code's match a calculation with all the electrons."}, "notes": ["A Bader charge is not an oxidation state: in a salt it's usually smaller, and in an alloy it also counts how the atoms share the space.", "Our own script averages the atoms' charges, and gives any maximum of the density on a bond between two like atoms of a non-metal or metalloid to those atoms.", "The values leave out spin–orbit coupling.", "The remaining notes are on the crystal's structure and ground state.", "In our tests on compounds of Rh, Ir, Pd, Pt or Au with oxygen or a halogen, the gap in r²SCAN+rVV10 was typically 30 to 50% narrower than HSE06's, which may itself be too wide."], "values": {"mean_charges_e": {"Na": 0.87, "Pt": 0.66, "Br": -0.4}, "mean_basin_volumes_Å3": {"Na": 9.9, "Pt": 16.2, "Br": 35.2}}, "structure": {"cell": {"a": 7.016, "c": 17.403}, "sites": [["Na", "6c", 0, 0, 0.3078], ["Pt", "3a", 0, 0, 0], ["Br", "18f", 0.0451, 0.3084, 0.0834]], "relaxed_in": "r²SCAN+rVV10", "starting_structure": "a calculated one, made by putting other elements into a structure from the Materials Project or the Crystallography Open Database and relaxing it with the learned potential PET-OMat"}, "ground_state": {"method": "r²SCAN+rVV10", "program": "our DFT code", "energy_above_hull_meV_per_atom": 6, "magnetic_order": "none"}, "notes_on_the_results": {"notes": ["The remaining notes are on the crystal's structure and ground state.", "The crystal lies 6 meV per atom above another structure of this formula, one built by analogy with a form of Na₂PtCl₆, in space group P2_1/c."]}, "run_times": {"this_property": ["Our DFT code, r²SCAN+rVV10 single point with Bader charges (9 atoms, 162 k-points): 18 s on 4 vCPUs (AMD EPYC)."]}}